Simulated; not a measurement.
{"formula": "Tl4SClF", "space_group": "P2_1/m", "property": "relaxed structure and formation energy", "method": {"name": "r²SCAN+rVV10", "program": "our DFT code"}, "notes": ["A learned potential took the relaxation's first steps, and DFT finished it. No distortion of lower symmetry was looked for, except any that an order of spins or orbitals brings, so the crystal may be unstable against one.", "The values with spin–orbit coupling rest on a further run, with no atom moved. All the others leave it out. In our tests on six compounds, our DFT code and VASP differed by 0.01 eV per atom on average in the coupling's effect on the formation energy.", "The hull is built from a list of measured and predicted phases of these elements, in the same method. Most of those were relaxed by a learned potential and then loosely by DFT, which in a few left the potential's cell as it was.", "Without spin–orbit coupling, which lowers free atoms of Tl, Pb, Bi and Po, the cohesive energy is too high.", "A label such as Tl1 counts that element's sites, in the structure's order.", "Our list of phases has no other structure of this formula, so none was compared.", "Without spin–orbit coupling, the gap in r²SCAN+rVV10 of a halide of Tl or Pb is typically about 10% too narrow.", "With spin–orbit coupling a gap in r²SCAN+rVV10 is usually too narrow, so it needn't be nearer the real one than the gap without."], "values": {"formation_energy_eV_per_atom": -0.999, "energy_above_hull_meV_per_atom": 69, "cohesive_energy_eV_per_atom": 3.1, "band_gap_eV": 1.53, "gap_is_direct": false, "least_direct_gap_eV": 1.75, "density_g_per_cm3": 7.72, "volume_Å3_per_atom": 27.78, "magnetic_order": "none", "formation_energy_with_spin_orbit_eV_per_atom": -0.917, "band_gap_with_spin_orbit_eV": 1.36, "least_direct_gap_with_spin_orbit_eV": 1.62, "dimensions_of_bonding": 3, "is_polar": false, "nearest_neighbours_Å": {"Tl–F": 2.47, "Tl–S": 2.82, "Tl–Cl": 3.15}, "neighbours": {"Tl1": "1 F at 2.55 Å, 1 S at 2.82 Å and 1 Cl at 3.15 Å [TlFSCl, flat, with angles of 80, 91 and 171°]", "Tl2": "1 F at 2.48 Å, 1 S at 2.88 Å (F–Tl–S 80°) and 3 Cl (1 at 3.33 and 2 at 3.68 Å) [1 more Cl at 4.18 Å]", "Tl3": "1 F at 2.47 Å, 2 S at 3.06 and 3.28 Å, 2 Cl at 3.15 and 3.37 Å and 1 Tl at 3.27 Å", "S": "6 Tl at 2.82 to 3.28 Å", "Cl": "8 Tl at 3.15 to 3.68 Å", "F": "4 Tl (2 at 2.47, 1 at 2.48 and 1 at 2.55 Å)"}, "lowest_mixture_of_other_formulas": [{"formula": "Tl6SCl4", "space_group": "P4/mnc", "share_of_atoms": 0.393, "formation_energy_eV_per_atom": -1.001, "structure_is_from": "the Materials Project"}, {"formula": "Tl2S", "space_group": "P3", "share_of_atoms": 0.321, "formation_energy_eV_per_atom": -0.418, "structure_is_from": "the Materials Project"}, {"formula": "TlF", "space_group": "Pbcm", "share_of_atoms": 0.286, "formation_energy_eV_per_atom": -1.889, "structure_is_from": "the Materials Project"}], "energy_above_that_mixture_meV_per_atom": 69}, "structure": {"cell": {"a": 6.988, "b": 6.891, "c": 8.515, "beta": 108.45}, "sites": [["Tl", "2e", 0.0627, 0.25, 0.398], ["Tl", "2e", 0.0872, 0.25, 0.8834], ["Tl", "4f", 0.4525, 0.0131, 0.2622], ["S", "2e", 0.7747, 0.25, 0.5669], ["Cl", "2e", 0.718, 0.25, 0.0536], ["F", "2e", 0.296, 0.25, 0.6961]], "relaxed_in": "r²SCAN+rVV10", "before_relaxation": {"source": "a calculated one from the Alexandria database", "space_group": "P2_1/m", "cell": {"a": 7.215, "b": 7.18, "c": 8.732, "beta": 107.71}, "sites": [["Tl", "2e", 0.0487, 0.25, 0.402], ["Tl", "2e", 0.0796, 0.25, 0.8753], ["Tl", "4f", 0.4544, 0.0091, 0.263], ["S", "2e", 0.7678, 0.25, 0.573], ["Cl", "2e", 0.7318, 0.25, 0.0466], ["F", "2e", 0.2987, 0.25, 0.6894]]}}, "notes_on_the_results": {"notes": ["Through its 1 S, 1 Cl and 1 F, Tl1 shares edges with 3 Tl, and corners with 9 Tl (Tl–F/Cl/S–Tl 74 to 143°). Through its 1 S, 3 Cl and 1 F, Tl2 shares edges with 7 Tl, and corners with 15 Tl (Tl–Cl/S–Tl 67 to 150°). Through its 2 S, 2 Cl and 1 F, Tl3 shares a face with 1 Tl, edges with 6 Tl, and corners with 12 Tl (Tl–Cl/F/S–Tl 67 to 150°).", "The formation energy is relative to hcp Tl, orthorhombic S₈, Cl₂ molecules and F₂ molecules.", "No moments survive from a start with parallel spins.", "The band gap is indirect, from a point near k = (0.5, 0.29, 0) to a point near k = (0.19, 0, 0.28). The least direct gap lies at a point near k = (0.33, 0.33, −0.2). Here k is in the reciprocal axes of the conventional cell."], "on_the_method": {"known_error": "On compounds with a large volume per atom in our tests, it missed measured formation enthalpies by 0.06 eV per atom and volumes by 1.7% on average. Its competing phases and elements may have used any of our builds. Put on one zero, their energies agreed within 0.13 meV per atom in nine of ten, but about one magnetic run in fifty ended in another state."}}, "run_times": {"relaxation_and_ground_state": ["The learned potential PET-MAD, first guess at the structure, which DFT may not use (14 atoms): 13 s on 4 vCPUs (AMD EPYC).", "Our DFT code, r²SCAN+rVV10 single point, 2 runs (14 atoms): 11 s (3×3×3 k-mesh) and 27 s (24 k-points, spin-polarised) on 4 vCPUs (Intel Xeon).", "Our DFT code, r²SCAN+rVV10 relaxation, 2 runs (14 atoms): 13 s (96 k-points, 2 steps) and 17 s (24 k-points, 13 steps) on 16 vCPUs.", "Our DFT code, r²SCAN+rVV10 single point with band energies, 3 runs (14 atoms, 24 k-points): from 12 s (bands at 66 k-points) to 41 s (bands at 86 k-points) on 16 vCPUs (Intel Xeon), summing to 68 s.", "Our DFT code, r²SCAN+rVV10 single point with band energies (14 atoms, 24 k-points, bands at 10 k-points): 14 s on 4 vCPUs (Intel Xeon).", "Our DFT code, r²SCAN+rVV10+SOC single point with band energies, 2 runs (14 atoms, 3×3×3 k-mesh): 19 s (with a search for the band edges over many further k-points) and 21 s (bands at 16 k-points) on 16 vCPUs.", "Together these used 41 vCPU-minutes."]}}